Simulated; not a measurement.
{"formula": "La2Cu5Al5", "space_group": "Pmmm", "property": "relaxed structure and formation energy", "method": {"name": "r²SCAN", "program": "dft", "known_error": "On alloys and other crystals with few anions or none in our tests, it missed measured formation enthalpies by 0.05 eV per atom and volumes by 1.5% on average. Its competing phases and elements may have used one too. Put on one zero, their energies agreed within 0.13 meV per atom in nine of ten, but about one magnetic run in fifty ended in another state."}, "notes": ["A learned potential took the relaxation's first steps, and DFT finished it. No distortion of lower symmetry was looked for, except any that an order of spins or orbitals brings, so the crystal may be unstable against one.", "The hull is built from a list of measured and predicted phases of these elements, in the same method. Most of those were relaxed by a learned potential and then loosely by DFT, which in a few left the potential's cell as it was.", "In our tests the cohesive energies of 22 transition metals missed by 0.4 eV per atom on average, and a compound carries its elements' errors in proportion.", "The states at the Fermi level are averaged over about 0.1 eV.", "A label such as La1 counts that element's sites, in the structure's order.", "The formation energy is relative to double hcp La, fcc Cu and fcc Al.", "Our list of phases has no other structure of this formula, so none was compared."], "values": {"formation_energy_eV_per_atom": -0.451, "energy_above_hull_meV_per_atom": 0, "cohesive_energy_eV_per_atom": 4.23, "band_gap_eV": 0.0, "states_at_fermi_level_per_eV_per_atom": 0.32, "unenhanced_sommerfeld_coefficient_mJ_per_K2_per_mol_of_atoms": 0.76, "density_g_per_cm3": 5.86, "volume_Å3_per_atom": 17.25, "magnetic_order": "none", "dimensions_of_bonding": 3, "is_polar": false, "nearest_neighbours_Å": {"Cu–Cu": 2.56, "Cu–Al": 2.57, "La–Cu": 3.08}, "neighbours": {"La1": "6 Cu (4 at 3.11 and 2 at 3.12 Å) and 12 Al (4 at 3.41 and 8 at 3.44 Å)", "La2": "10 Cu (2 at 3.08, 4 at 3.09 and 4 at 3.41 Å) and 8 Al at 3.33 Å", "Cu1": "4 Cu at 2.56 Å, 4 Al at 2.60 Å and 4 La at 3.41 Å [icosahedron]", "Cu2": "5 Cu (2 at 2.56, 1 at 3.00 and 2 at 3.13 Å), 4 Al at 2.57 Å and 3 La (2 at 3.09 and 1 at 3.12 Å)", "Cu3": "6 Al (2 at 2.58 and 4 at 2.62 Å), 3 La (1 at 3.08 and 2 at 3.11 Å) and 3 Cu (1 at 3.09 and 2 at 3.13 Å)", "Al1": "4 Cu at 2.58 Å, 4 Al at 2.75 Å and 4 La at 3.41 Å [icosahedron]", "Al2": "5 Cu (2 at 2.57, 1 at 2.60 and 2 at 2.62 Å), 3 Al (1 at 2.68, 1 at 2.72 and 1 at 2.75 Å) and 4 La (2 at 3.33 and 2 at 3.44 Å) [icosahedron]"}, "lowest_mixture_of_other_formulas": [{"formula": "LaCu2Al3", "space_group": "P6/mmm", "share_of_atoms": 0.5, "formation_energy_eV_per_atom": -0.484, "structure_is_by_analogy": true}, {"formula": "LaCu3Al2", "space_group": "Cmmm", "share_of_atoms": 0.5, "formation_energy_eV_per_atom": -0.401, "structure_is_from": "the Materials Project"}], "energy_above_that_mixture_meV_per_atom": -9}, "structure": {"cell": {"a": 4.145, "b": 5.405, "c": 9.239}, "sites": [["La", "1a", 0, 0, 0], ["La", "1g", 0, 0.5, 0.5], ["Cu", "1d", 0.5, 0, 0.5], ["Cu", "2q", 0, 0, 0.3376], ["Cu", "2r", 0, 0.5, 0.1671], ["Al", "1f", 0.5, 0.5, 0], ["Al", "4v", 0.5, 0.2484, 0.2593]], "relaxed_in": "r²SCAN", "before_relaxation": {"source": "a calculated one from the Alexandria database", "space_group": "Pmmm", "cell": {"a": 4.194, "b": 5.398, "c": 9.284}, "sites": [["La", "1a", 0, 0, 0], ["La", "1g", 0, 0.5, 0.5], ["Cu", "1d", 0.5, 0, 0.5], ["Cu", "2q", 0, 0, 0.3336], ["Cu", "2r", 0, 0.5, 0.1669], ["Al", "1f", 0.5, 0.5, 0], ["Al", "4v", 0.5, 0.2489, 0.26]]}}, "notes_on_the_results": {"notes": ["The relaxed crystal is itself among the listed phases, one from Alexandria.", "No lower state came from starting with parallel spins."]}, "run_times": {"relaxation_and_ground_state": ["The learned potential PET-MAD, first guess at the structure, which DFT may not use (12 atoms): 14 s on 4 vCPUs (Intel Xeon).", "r²SCAN single point, 4 runs (12 atoms): from 13 s (150 k-points, light settings) to 23 s (150 k-points, spin-polarised, light settings) on 4 vCPUs (AMD EPYC), summing to 78 s.", "r²SCAN single point (12 atoms, 432 k-points): 11 s on 16 vCPUs (AMD EPYC).", "r²SCAN relaxation (12 atoms, 180 k-points, 5 steps): 13 s on 16 vCPUs (AMD EPYC).", "r²SCAN single point with band energies (12 atoms, 210 k-points, bands at 210 k-points): 15 s on 16 vCPUs (AMD EPYC).", "Together these used 17 vCPU-minutes."]}}